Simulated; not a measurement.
{"formula": "CsGaAl2I8", "space_group": "R-3", "property": "orbital make-up of the electronic states", "method": {"name": "r²SCAN+rVV10, with Löwdin's projections of the states", "program": "our DFT code", "known_error": "In our tests on 61 crystals, our DFT code and VASP agreed within 0.05 eV on a centre and 1 point on a share nine times in ten, but another choice of orbitals often changes a share by 10 to 60% of itself, and typically moves a centre by 0.1 eV, or by 0.3 for an early metal's d and 0.7 for a metal's p."}, "notes": ["Our DFT code projects the states on free atoms' orbitals, made orthogonal by Löwdin's method, and our own script averages over energy, so counts and shares are approximate.", "A shell's centre is the mean energy of the middle 80% of its filled states, over all its element's atoms, and its marks are the means around their 10% and 90% points. Its count includes its share of the bonds, so a formally empty shell has one too.", "Energies are from the valence-band top, and states are counted down to −17 eV. A shell may have gaps between its marks, so its centre is a mean and needn't be a level. Weight in a distant band can pull a mark far out, and the centre too.", "The shares of the highest filled and the lowest empty state are means over any states that are degenerate with them. Those within 0.3 eV can differ, since a flatter band nearby can outweigh that state.", "The rest of the states lies in shells that aren't named, such as most elements' outer s, or in no orbital, as between the atoms. At the lowest empty state it is so large that the named shells are a poor description. Most metals' empty p shells aren't projected on, so their neighbours' counts and shares take in part of that weight.", "The empty d shell of Cs isn't projected on, so the other atoms' shares take in part of that weight.", "These states are calculated without spin–orbit coupling, which would split Cs 5p and I 5p.", "The remaining notes are on the crystal's structure and ground state.", "The gap of a halide in r²SCAN+rVV10 is typically 25 to 35% too narrow, by our tests."], "values": {"filled_shells": {"Cs 5p": {"electrons_per_atom": 6.0, "centre_eV": -7.75, "lower_mark_eV": -7.8, "upper_mark_eV": -7.7}, "Ga 4s": {"electrons_per_atom": 2.0, "centre_eV": -3.19, "lower_mark_eV": -5.3, "upper_mark_eV": -0.1}, "Ga 4p": {"electrons_per_atom": 1.1, "centre_eV": null, "lower_mark_eV": null, "upper_mark_eV": -1.3}, "Al 3p": {"electrons_per_atom": 1.8, "centre_eV": null, "lower_mark_eV": null, "upper_mark_eV": -2.1}, "I 5p": {"electrons_per_atom": 5.3, "centre_eV": -1.75, "lower_mark_eV": -3.7, "upper_mark_eV": -0.7}}, "shares_within_0.3_eV_of_the_valence_band_top_percent": {"I 5p": 68, "Ga 4s": 28, "Al 3p": 2, "the rest": 3}, "shares_within_0.3_eV_of_the_conduction_band_bottom_percent": {"Ga 4p": 34, "I 5p": 22, "Al 3p": 5, "the rest": 39}, "shares_of_the_highest_filled_state_percent": {"I 5p": 68, "Ga 4s": 28, "Al 3p": 1, "the rest": 3}, "shares_of_the_lowest_empty_state_percent": {"Ga 4p": 36, "I 5p": 20, "Al 3p": 1, "the rest": 43}}, "structure": {"cell": {"a": 7.405, "c": 31.558}, "sites": [["Cs", "3a", 0, 0, 0], ["Ga", "3b", 0, 0, 0.5], ["Al", "6c", 0, 0, 0.2532], ["I", "6c", 0, 0, 0.3337], ["I", "18f", -0.0057, 0.3549, 0.4397]], "relaxed_in": "r²SCAN+rVV10", "starting_structure": "a calculated one from the Alexandria database"}, "ground_state": {"method": "r²SCAN+rVV10", "program": "our DFT code", "energy_above_hull_meV_per_atom": 5, "magnetic_order": "none"}, "notes_on_the_results": {"notes": ["Part of Ga 4p lies far down, among the s bands, which pull its lower mark down to −12.2 eV, and can pull its centre too, which comes out at −3.59 eV, so neither is given as a value.", "Part of Al 3p lies far down, among the s bands, which pull its lower mark down to −12.1 eV, and can pull its centre too, which comes out at −5.50 eV, so neither is given as a value.", "The highest energy at which Cs 5p holds most of the states is −7.69 eV, and the next band begins 2.20 eV above that."]}, "run_times": {"this_property": ["Our DFT code, r²SCAN+rVV10 single point with density of states (12 atoms, 4×4×4 k-mesh, 9×9×9 k-mesh for the density of states): 63 s on 16 vCPUs (Intel Xeon)."]}}